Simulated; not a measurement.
{"formula": "Rb2TlCaBr5", "space_group": "P4/mmm", "property": "effective masses", "method": {"name": "r²SCAN+rVV10 without spin–orbit coupling or phonons, as the bare bands' conductivity masses, averaged over each edge's carriers at 300 K", "program": "The DFT code and BoltzTraP2 26.3.1", "known_error": "Without spin–orbit coupling, masses in compounds of Tl, Pb, Bi, Po or At can be far off, and in our tests on two lead chalcogenides were about four times the measured ones or more."}, "notes": ["A carrier's mass is the harmonic mean over directions.", "The distance to the next band is the least at one k-point, among the states within 0.1 eV of the edge.", "Spin–orbit coupling on its heavy atoms can change the masses markedly.", "Values are capped at 50 mₑ. A heavier mass is only rough, and the interpolation's noise can make it far too light.", "The remaining notes are on the crystal's structure and ground state.", "Without spin–orbit coupling, the gap in r²SCAN+rVV10 of a halide of Tl or Pb is typically about 10% too narrow.", "With spin–orbit coupling a gap in r²SCAN+rVV10 is usually too narrow, so it needn't be nearer the real one than the gap without."], "structure": {"cell": {"a": 5.436, "c": 12.03}, "sites": [["Rb", "2g", 0, 0, 0.285], ["Tl", "1c", 0.5, 0.5, 0], ["Ca", "1d", 0.5, 0.5, 0.5], ["Br", "1a", 0, 0, 0], ["Br", "2e", 0, 0.5, 0.5], ["Br", "2h", 0.5, 0.5, 0.2615]], "relaxed_in": "r²SCAN+rVV10", "starting_structure": "a calculated one from the Alexandria database"}, "values": {"electron_mass_mₑ": 0.68, "electron_masses_by_direction_mₑ": {"in the ab plane": 0.46, "along c": "over 50"}, "electron_density_of_states_mass_mₑ": 2.1, "effective_density_of_conduction_states_at_300_K_per_cm3": 7.8e+19, "conduction_bottom_at": "R", "distance_to_the_next_conduction_band_eV": 0.99, "hole_mass_mₑ": 1.4, "hole_masses_by_direction_mₑ": {"in the ab plane": 1.4, "along c": 1.4}, "hole_density_of_states_mass_mₑ": 2.0, "effective_density_of_valence_states_at_300_K_per_cm3": 7.2e+19, "valence_top_at": "R", "distance_to_the_next_valence_band_eV": 0.34}, "ground_state": {"method": "r²SCAN+rVV10", "program": "dft", "energy_above_hull_meV_per_atom": 89, "magnetic_order": "none"}, "notes_on_the_results": {"notes": ["Electrons, whose edge lies at R: 0.46 mₑ in the ab plane and 2500 along c, with a harmonic mean of 0.68. Their density-of-states mass, with all bands and valleys, is 2.13 mₑ. At the edge's own wavevector, the next band lies 1.07 eV higher. Among the states within 0.1 eV of the edge, that vertical distance falls to about 0.99 eV."]}, "run_times": {"this_property": ["r²SCAN+rVV10 single point with band energies, 2 runs (9 atoms, 32 k-points): 6 s (bands at 1 k-point) and 10 s (bands at 26 k-points) on 4 vCPUs (Intel Xeon).", "r²SCAN+rVV10 single point with band energies, 5 runs (9 atoms, 32 k-points): from 9 s (bands at 103 k-points) to 32 s (bands at 320 k-points) on 16 vCPUs (Intel Xeon), summing to 91 s.", "BoltzTraP2, band interpolation and Boltzmann transport (9 atoms, 3 bands, 396 irreducible k-points): 9 s on 4 vCPUs (AMD EPYC).", "Together these used 26 vCPU-minutes."]}}